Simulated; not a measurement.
{"material": "amorphous Sc₀.₉Sn₀.₁O₁.₅₅ on monolayer WS₂", "family": "amorphous insulators on monolayer channels", "design": {"channel": "WS2", "host": "Sc", "guest": "Sn", "share": 0.1, "nitrogen": 0}, "what": "one periodic stack of amorphous Sc₀.₉Sn₀.₁O₁.₅₅ and monolayer WS₂, with two interfaces", "formula": "Sc42Sn5W12H8O77S24", "method": "A stack is periodic, with one perfect trigonal prismatic sheet of 12 formula units between the two faces of a film of the insulator. The film was melted and quenched alone by the learned potential PET-MAD, with every mass set to 25 u, and four hydrogens on each face, which extra anions balance (two H₂O in an oxide). Restraints kept it within 21 Å, the anions apart, and each hydrogen on an anion near its face. That potential, with D3's dispersion, laid the sheet on the film and set the stack's height. Then r²SCAN+rVV10 relaxed its atoms for up to about eight steps at Γ, and r²SCAN at one other k-point lined up the sheet and the film's middle by the potentials at their atoms. The insulator's edges are medians over 6 cells of the glass alone, which PET-MAD quenched and r²SCAN relaxed. They are from PBE0 with 1/ε∞ of exact exchange, in one snapshot of PET-MAD's zero-point and 300 K vibrations. The sheet is cut from the 2H crystal, as r²SCAN+rVV10 relaxes that. Its edges are the free sheet's in HSE06, each moved as spin–orbit coupling moves r²SCAN's. The code is our DFT code, but for the crystal, the spin–orbit shifts and the glass's ε∞, which are VASP's.", "check_against_measurements": {"summary": "This method failed its check, against 20 barriers for holes by photoemission on MoS₂ and WS₂ of one or more layers. A change of insulator was 1.31 eV off (root mean square), where 0.5 was allowed and predicting no change gives 1.28. The values were 1.0 eV off, and the worst, one each of TiO₂ and ZnO, 2.5 eV. Three changes of channel on silica were 0.95 eV off, against 0.57. Six conduction edges by internal photoemission were from 0.4 eV too low to 1.4 eV too high. These figures are from before hydrogen was tethered to the anions in the melt. The channel's gap, which the barrier for electrons subtracts, is unchecked, as are the density, the permittivity and the bonds.", "properties": {}}, "caveats": ["The barriers rest on the dipoles of the film's faces, which the potential and the assumed amount of hydrogen set, and the standard errors leave that out. The potential feels no long-range field, and nothing keeps a film unpolarised. So a stack's barriers are for the film's middle, between faces whose own can differ by 2 eV. An insulator that is grown on a sheet may meet it quite differently, and its screening of the sheet's gap isn't included.", "A stack has a gap if r²SCAN gives it over 0.3 eV at its one k-point. The others are averaged in, and the mean is unsound if they are the majority.", "By our own rule, a cell is partly crystallised if its cations' strongest Bragg peak is over half a perfect crystal's. Glassy ones have 0.15 to 0.4 of it, and some lie between.", "The hybrid's gaps of these glasses can miss those of real films by about 2 eV either way. Silica's is 9.9 eV against a measured 8.9 (Afanas'ev and Stesmans, 2000).", "The quick quench leaves defects in some films, such as molecules of water, or silicon with under four anions."], "this_stack": {"electron_barrier_ev": 2.548, "hole_barrier_ev": 0.778, "r2scan_gap_at_one_k_point_ev": 0.046}, "mean_of_all_stacks": {"electron_barrier_ev": 2.176, "hole_barrier_ev": 1.15, "percent_with_a_gap": 75.0}, "partly_crystallised": false, "strongest_bragg_peak_of_the_cations": 0.24, "closest_pair_across_without_hydrogen": {"atoms": "S–O", "angstrom": 2.74}, "hydrogens_on_no_anion": 0, "oxygens_with_two_or_more_hydrogens": 2, "quench_ps": 14.4, "structure_from_learned_potential": {"lattice_angstrom": [[10.97, 0.0, 0.0], [-5.485, 9.5, 0.0], [0.0, 0.0, 24.028]], "sites_fractional": [["W", 0.1544, 0.6228, 0.0574], ["S", 0.8211, 0.2885, 0.9919], ["S", 0.8201, 0.2881, 0.1217], ["W", 0.3205, 0.9554, 0.057], ["S", 0.9878, 0.6222, 0.9922], ["S", 0.9877, 0.6224, 0.1217], ["W", 0.1526, 0.1213, 0.0573], ["S", 0.8205, 0.7904, 0.9927], ["S", 0.8195, 0.7876, 0.1228], ["W", 0.3216, 0.4556, 0.0564], ["S", 0.9845, 0.1195, 0.9944], ["S", 0.9869, 0.1223, 0.1234], ["W", 0.4867, 0.7889, 0.0569], ["S", 0.1531, 0.4552, 0.9925], ["S", 0.1559, 0.4551, 0.1216], ["W", 0.4875, 0.288, 0.0566], ["S", 0.1532, 0.9555, 0.9922], ["S", 0.1536, 0.9559, 0.1218], ["W", 0.6535, 0.622, 0.0568], ["S", 0.3197, 0.2876, 0.9922], ["S", 0.32, 0.2882, 0.1212], ["W", 0.8189, 0.9546, 0.0589], ["S", 0.4873, 0.6227, 0.9915], ["S", 0.4867, 0.6224, 0.1216], ["W", 0.653, 0.1221, 0.0569], ["S", 0.3201, 0.7886, 0.992], ["S", 0.3208, 0.7896, 0.1222], ["W", 0.8204, 0.4551, 0.057], ["S", 0.4864, 0.1214, 0.9914], ["S", 0.4863, 0.1219, 0.1221], ["W", 0.9865, 0.7886, 0.0574], ["S", 0.6541, 0.4555, 0.9916], ["S", 0.6531, 0.4552, 0.1214], ["W", 0.9865, 0.2878, 0.0575], ["S", 0.6545, 0.9555, 0.9928], ["S", 0.6517, 0.9556, 0.1227], ["O", 0.9015, 0.1707, 0.4798], ["O", 0.2888, 0.7195, 0.4448], ["O", 0.7342, 0.6589, 0.5545], ["O", 0.7906, 0.3092, 0.2964], ["Sc", 0.2443, 0.3573, 0.512], ["O", 0.5036, 0.3247, 0.7243], ["O", 0.0046, 0.9958, 0.7754], ["Sn", 0.686, 0.7201, 0.4849], ["Sc", 0.8542, 0.155, 0.298], ["Sc", 0.8271, 0.8242, 0.7487], ["Sc", 0.8966, 0.2337, 0.5684], ["O", 0.5522, 0.0058, 0.7458], ["Sc", 0.1893, 0.9973, 0.7506], ["Sc", 0.6135, 0.224, 0.3528], ["O", 0.7166, 0.2805, 0.705], ["O", 0.5864, 0.827, 0.4826], ["O", 0.0444, 0.6893, 0.5223], ["O", 0.4854, 0.6476, 0.3515], ["O", 0.5828, 0.3567, 0.6119], ["O", 0.2154, 0.4391, 0.7079], ["O", 0.0178, 0.1851, 0.2544], ["O", 0.1773, 0.7882, 0.7396], ["O", 0.8441, 0.0927, 0.8778], ["Sn", 0.2081, 0.8889, 0.56], ["O", 0.5463, 0.9413, 0.3858], ["Sc", 0.7201, 0.0453, 0.4373], ["Sc", 0.5392, 0.7321, 0.6674], ["O", 0.671, 0.9923, 0.2711], ["O", 0.1157, 0.0819, 0.3588], ["Sc", 0.9961, 0.69, 0.6891], ["O", 0.9127, 0.4073, 0.5267], ["Sc", 0.1748, 0.5766, 0.7548], ["Sc", 0.3769, 0.4054, 0.7398], ["O", 0.4659, 0.5219, 0.4951], ["O", 0.6749, 0.8352, 0.7927], ["O", 0.3726, 0.8449, 0.54], ["Sc", 0.5096, 0.1645, 0.7661], ["O", 0.1921, 0.6571, 0.3343], ["Sc", 0.5943, 0.9339, 0.5634], ["O", 0.7448, 0.2319, 0.4098], ["Sc", 0.1472, 0.8082, 0.3169], ["Sc", 0.8231, 0.5378, 0.5418], ["O", 0.5904, 0.0638, 0.4984], ["O", 0.0061, 0.3816, 0.6266], ["Sc", 0.2625, 0.0876, 0.4125], ["Sc", 0.2216, 0.4061, 0.8434], ["Sc", 0.4156, 0.9407, 0.445], ["O", 0.9869, 0.3041, 0.363], ["Sc", 0.9375, 0.3571, 0.444], ["O", 0.3923, 0.7122, 0.7279], ["O", 0.2281, 0.2691, 0.7932], ["O", 0.1132, 0.2493, 0.8997], ["O", 0.2411, 0.9231, 0.2514], ["O", 0.0765, 0.2238, 0.5596], ["Sc", 0.5432, 0.3946, 0.4378], ["O", 0.813, 0.9817, 0.5661], ["O", 0.0429, 0.3591, 0.7977], ["O", 0.8348, 0.1355, 0.7526], ["Sc", 0.6308, 0.8564, 0.3304], ["O", 0.9724, 0.5205, 0.7382], ["O", 0.1816, 0.4341, 0.4414], ["O", 0.0531, 0.9485, 0.5684], ["Sc", 0.4487, 0.4613, 0.324], ["O", 0.8041, 0.6358, 0.7276], ["O", 0.3584, 0.0534, 0.695], ["Sc", 0.5724, 0.2044, 0.5514], ["O", 0.1724, 0.1758, 0.4646], ["O", 0.2743, 0.9206, 0.3783], ["O", 0.5319, 0.9131, 0.645], ["Sc", 0.1045, 0.7323, 0.4392], ["O", 0.007, 0.8785, 0.6831], ["Sc", 0.1491, 0.2746, 0.3847], ["O", 0.9314, 0.6081, 0.2926], ["O", 0.1807, 0.7593, 0.6277], ["Sn", 0.8556, 0.3308, 0.7702], ["O", 0.3347, 0.3452, 0.5891], ["O", 0.3869, 0.4202, 0.241], ["O", 0.5327, 0.5452, 0.6698], ["O", 0.5103, 0.887, 0.8608], ["Sc", 0.3755, 0.6727, 0.5156], ["O", 0.5095, 0.0988, 0.2813], ["Sc", 0.0041, 0.4788, 0.3277], ["O", 0.0383, 0.4543, 0.2427], ["O", 0.9615, 0.1396, 0.6611], ["O", 0.2418, 0.428, 0.3227], ["Sc", 0.1583, 0.3252, 0.6358], ["O", 0.7474, 0.8654, 0.6782], ["Sc", 0.6885, 0.4537, 0.6832], ["O", 0.2196, 0.2044, 0.6885], ["Sc", 0.463, 0.7114, 0.8082], ["O", 0.8131, 0.0194, 0.3644], ["O", 0.4345, 0.5201, 0.8107], ["O", 0.9558, 0.5332, 0.4063], ["Sc", 0.2992, 0.5998, 0.3826], ["O", 0.4724, 0.1768, 0.4194], ["O", 0.0019, 0.7859, 0.3805], ["O", 0.7155, 0.5954, 0.4345], ["Sc", 0.0735, 0.5551, 0.5852], ["O", 0.5129, 0.7043, 0.5841], ["Sn", 0.8463, 0.4516, 0.2298], ["Sc", 0.5266, 0.5141, 0.5849], ["O", 0.2247, 0.9391, 0.4771], ["Sc", 0.1635, 0.3707, 0.2447], ["O", 0.7676, 0.7629, 0.3311], ["O", 0.3699, 0.0877, 0.5785], ["O", 0.6966, 0.1484, 0.5982], ["O", 0.6381, 0.3774, 0.5062], ["O", 0.6177, 0.4177, 0.3488], ["Sn", 0.9248, 0.9556, 0.629], ["Sc", 0.0513, 0.189, 0.7474], ["O", 0.2551, 0.6074, 0.8304], ["Sc", 0.8093, 0.6132, 0.3578], ["O", 0.2234, 0.5151, 0.5562], ["Sc", 0.3608, 0.8742, 0.6942], ["O", 0.3642, 0.3375, 0.3908], ["O", 0.3348, 0.066, 0.8058], ["Sc", 0.6825, 0.0229, 0.8122], ["O", 0.6896, 0.2278, 0.8198], ["Sc", 0.9249, 0.9207, 0.3746], ["Sc", 0.3802, 0.2129, 0.6447], ["Sc", 0.9939, 0.0511, 0.5086], ["O", 0.8624, 0.8931, 0.4558], ["Sc", 0.7048, 0.0903, 0.682], ["O", 0.8824, 0.5585, 0.6225], ["H", 0.4091, 0.0345, 0.2714], ["H", 0.4349, 0.4048, 0.2108], ["H", 0.2135, 0.9598, 0.2207], ["H", 0.5652, 0.0486, 0.2719], ["H", 0.4319, 0.9013, 0.868], ["H", 0.1387, 0.1796, 0.8896], ["H", 0.8137, 0.0329, 0.9101], ["H", 0.9491, 0.1594, 0.883]]}, "structure_after_r2scan": {"lattice_angstrom": [[10.97, 0.0, 0.0], [-5.485, 9.5, 0.0], [0.0, 0.0, 24.028]], "sites_fractional": [["W", 0.1561, 0.5778, 0.0613], ["S", 0.823, 0.2427, 0.9941], ["S", 0.8215, 0.2441, 0.1253], ["W", 0.3224, 0.9102, 0.0599], ["S", 0.9904, 0.577, 0.9944], ["S", 0.9857, 0.5762, 0.1244], ["W", 0.155, 0.0762, 0.0595], ["S", 0.822, 0.7436, 0.9942], ["S", 0.8214, 0.7429, 0.125], ["W", 0.3228, 0.4099, 0.0596], ["S", 0.9884, 0.0768, 0.9952], ["S", 0.9885, 0.0754, 0.1255], ["W", 0.489, 0.7437, 0.0598], ["S", 0.1551, 0.4119, 0.9962], ["S", 0.1575, 0.4092, 0.1256], ["W", 0.4892, 0.2426, 0.0595], ["S", 0.1554, 0.9097, 0.9943], ["S", 0.155, 0.9099, 0.1247], ["W", 0.6556, 0.5763, 0.0594], ["S", 0.3224, 0.2431, 0.9944], ["S", 0.3221, 0.2422, 0.1245], ["W", 0.8218, 0.9098, 0.0601], ["S", 0.4887, 0.5769, 0.9941], ["S", 0.4895, 0.5772, 0.1246], ["W", 0.6558, 0.0767, 0.0599], ["S", 0.3213, 0.7425, 0.995], ["S", 0.3237, 0.7451, 0.1258], ["W", 0.8219, 0.4094, 0.0589], ["S", 0.4891, 0.076, 0.9942], ["S", 0.4889, 0.0762, 0.1252], ["W", 0.9882, 0.7434, 0.0596], ["S", 0.6553, 0.4094, 0.9936], ["S", 0.6567, 0.4099, 0.1243], ["W", 0.9884, 0.2426, 0.0604], ["S", 0.6556, 0.9101, 0.9945], ["S", 0.6554, 0.9101, 0.1253], ["O", 0.9035, 0.1847, 0.479], ["O", 0.2895, 0.7356, 0.4416], ["O", 0.7346, 0.6738, 0.5528], ["O", 0.781, 0.3073, 0.2938], ["Sc", 0.2444, 0.3724, 0.5117], ["O", 0.5056, 0.3397, 0.723], ["O", 0.0034, 0.0102, 0.7755], ["Sn", 0.6844, 0.7333, 0.4834], ["Sc", 0.8528, 0.1589, 0.297], ["Sc", 0.8264, 0.8383, 0.7482], ["Sc", 0.8977, 0.2479, 0.5694], ["O", 0.5511, 0.0163, 0.7471], ["Sc", 0.1871, 0.0168, 0.7465], ["Sc", 0.602, 0.2129, 0.3558], ["O", 0.7156, 0.2917, 0.706], ["O", 0.5887, 0.845, 0.4778], ["O", 0.0447, 0.7047, 0.5209], ["O", 0.4787, 0.6606, 0.3518], ["O", 0.5837, 0.373, 0.6112], ["O", 0.2106, 0.444, 0.7103], ["O", 0.0171, 0.1846, 0.2539], ["O", 0.1766, 0.806, 0.7393], ["O", 0.8548, 0.0834, 0.8762], ["Sn", 0.2084, 0.9041, 0.5593], ["O", 0.5511, 0.9864, 0.3819], ["Sc", 0.7222, 0.0647, 0.4372], ["Sc", 0.5377, 0.747, 0.6657], ["O", 0.6688, 0.9983, 0.2696], ["O", 0.1105, 0.0905, 0.3598], ["Sc", 0.9968, 0.7054, 0.6886], ["O", 0.9138, 0.4213, 0.5273], ["Sc", 0.1744, 0.5885, 0.7547], ["Sc", 0.382, 0.4231, 0.7388], ["O", 0.4673, 0.5384, 0.4941], ["O", 0.678, 0.851, 0.7943], ["O", 0.3732, 0.8605, 0.5374], ["Sc", 0.5126, 0.1799, 0.7643], ["O", 0.1856, 0.6683, 0.329], ["Sc", 0.5937, 0.9488, 0.5629], ["O", 0.7514, 0.2549, 0.4094], ["Sc", 0.1519, 0.8299, 0.3161], ["Sc", 0.8268, 0.5556, 0.5415], ["O", 0.5932, 0.081, 0.498], ["O", 0.0125, 0.3992, 0.6262], ["Sc", 0.2614, 0.105, 0.4134], ["Sc", 0.2253, 0.4192, 0.8428], ["Sc", 0.4152, 0.9584, 0.4464], ["O", 0.9837, 0.3129, 0.3598], ["Sc", 0.9438, 0.3746, 0.4463], ["O", 0.3896, 0.7234, 0.7268], ["O", 0.2299, 0.2804, 0.7917], ["O", 0.1382, 0.2628, 0.9021], ["O", 0.229, 0.9692, 0.2538], ["O", 0.0773, 0.2383, 0.5593], ["Sc", 0.5469, 0.4077, 0.4368], ["O", 0.8129, 0.9961, 0.5654], ["O", 0.0425, 0.3706, 0.7995], ["O", 0.8343, 0.1486, 0.7529], ["Sc", 0.625, 0.8691, 0.3308], ["O", 0.972, 0.5328, 0.7377], ["O", 0.1763, 0.4453, 0.4404], ["O", 0.0545, 0.9645, 0.5693], ["Sc", 0.4449, 0.4686, 0.3255], ["O", 0.8041, 0.6502, 0.7264], ["O", 0.3633, 0.0699, 0.6947], ["Sc", 0.577, 0.222, 0.5514], ["O", 0.1706, 0.19, 0.4647], ["O", 0.269, 0.9324, 0.3789], ["O", 0.5296, 0.9269, 0.6443], ["Sc", 0.1046, 0.7489, 0.4369], ["O", 0.0051, 0.8934, 0.683], ["Sc", 0.1448, 0.2844, 0.3852], ["O", 0.909, 0.5989, 0.2856], ["O", 0.1821, 0.7759, 0.6273], ["Sn", 0.8568, 0.3436, 0.7702], ["O", 0.335, 0.3607, 0.5889], ["O", 0.3753, 0.398, 0.244], ["O", 0.5274, 0.5593, 0.6691], ["O", 0.509, 0.8996, 0.8614], ["Sc", 0.3775, 0.6886, 0.5125], ["O", 0.5015, 0.12, 0.2751], ["Sc", 0.9971, 0.4881, 0.329], ["O", 0.0341, 0.4528, 0.2408], ["O", 0.958, 0.1545, 0.6602], ["O", 0.2401, 0.4379, 0.3229], ["Sc", 0.1587, 0.3358, 0.6356], ["O", 0.7457, 0.8829, 0.6784], ["Sc", 0.6928, 0.4656, 0.6823], ["O", 0.2159, 0.2102, 0.6877], ["Sc", 0.4643, 0.7274, 0.8073], ["O", 0.8078, 0.0264, 0.3647], ["O", 0.4347, 0.5346, 0.8099], ["O", 0.9638, 0.5472, 0.4054], ["Sc", 0.2905, 0.6094, 0.3802], ["O", 0.4707, 0.1864, 0.4215], ["O", 0.9957, 0.7894, 0.3731], ["O", 0.7149, 0.6109, 0.4315], ["Sc", 0.0765, 0.5711, 0.5843], ["O", 0.5166, 0.7228, 0.5816], ["Sn", 0.8468, 0.4423, 0.2289], ["Sc", 0.5274, 0.5297, 0.5843], ["O", 0.2229, 0.9541, 0.4766], ["Sc", 0.1631, 0.3689, 0.2464], ["O", 0.7584, 0.7721, 0.3287], ["O", 0.3726, 0.1022, 0.5774], ["O", 0.6971, 0.1622, 0.599], ["O", 0.6425, 0.3944, 0.5053], ["O", 0.6112, 0.4234, 0.3489], ["Sn", 0.9232, 0.9703, 0.6288], ["Sc", 0.0499, 0.2035, 0.747], ["O", 0.2567, 0.6206, 0.8301], ["Sc", 0.7963, 0.6212, 0.3531], ["O", 0.225, 0.5324, 0.5531], ["Sc", 0.3598, 0.8875, 0.6939], ["O", 0.3605, 0.3462, 0.392], ["O", 0.3329, 0.087, 0.8043], ["Sc", 0.6825, 0.0379, 0.8137], ["O", 0.6924, 0.2405, 0.8209], ["Sc", 0.9199, 0.9272, 0.3736], ["Sc", 0.3819, 0.2271, 0.6436], ["Sc", 0.9938, 0.0632, 0.5088], ["O", 0.8666, 0.9021, 0.4556], ["Sc", 0.7047, 0.0986, 0.6822], ["O", 0.8841, 0.5731, 0.6222], ["H", 0.399, 0.0617, 0.2657], ["H", 0.4111, 0.3511, 0.2209], ["H", 0.1944, 0.0339, 0.2481], ["H", 0.5503, 0.0674, 0.2646], ["H", 0.4284, 0.9117, 0.8667], ["H", 0.166, 0.1977, 0.8876], ["H", 0.864, 0.9999, 0.8748], ["H", 0.953, 0.1608, 0.8832]]}, "definitions": "The barrier for holes is the channel's valence edge less the insulator's, and that for electrons is the insulator's conduction edge less the channel's. By our own rule, the glass's valence edge passes over one filled level for every 20 anions, which in oxides usually puts it 0.2 to 0.7 eV under the highest, and with nitrogen can put it further. Its conduction edge passes over up to as many empty levels that are spread over fewer than ten atoms.", "run_times": ["r²SCAN and HSE06 on the channel in our DFT code, 2 runs (3 to 12 atoms): 22 to 28 s each on 16 vCPUs (AMD EPYC, Intel Xeon).", "melt, quench and vibrations of the glass with PET-MAD, 6 runs (107 atoms): 2,195 to 3,935 s each on 4 vCPUs (AMD EPYC).", "r²SCAN relaxation of the glass in our DFT code, 6 runs (107 atoms): 68 to 383 s each on 16 vCPUs (AMD EPYC).", "levels of the glass in our DFT code, once with HSE06 and twice with dielectric-dependent PBE0, 6 runs (107 atoms): 268 to 546 s each on 16 vCPUs (AMD EPYC, Intel Xeon).", "melt and quench of the film with PET-MAD, 16 runs (132 atoms): 838 to 2,862 s each on 4 vCPUs (AMD EPYC, Intel Xeon).", "relaxation of the sheet on the film with PET-MAD and D3, 16 runs (168 atoms): 431 to 943 s each on 4 vCPUs (AMD EPYC).", "r²SCAN+rVV10 relaxation of the stack in our DFT code, 16 runs (168 atoms): 78 to 245 s each on 16 vCPUs (AMD EPYC, Intel Xeon)."]}